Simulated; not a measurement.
{"material": "MnZn on 6H-SiC(0001)", "family": "contacts to silicon carbide", "design": {"semiconductor": "6H-SiC", "face": "(0001)", "contact": "MnZn"}, "method": "Our DFT code. The contact is strained by up to 7% to fit the semiconductor's face, in up to eight orientations. For each, the learned potential PET-MAD searches where the two crystals end and how their outer atoms lie. Cells are ranked by its interface energy plus its energy for straining 1 nm of the contact. The lowest four, of those within 0.4 J/m² of the lowest, are relaxed in r²SCAN with PAW at 480 eV. Each alternates semiconductor and contact, with no vacuum and two interfaces, which are searched separately. Unless the face is polar, its barrier is the mean of the two. The electrostatic potential in the semiconductor's middle places the bulk's HSE06 band edges against r²SCAN's Fermi level, and the result is the mean over the cells. A cell's k-mesh is shifted to leave out the zone's centre and its other high-symmetry points, so that r²SCAN's narrow gap holds the Fermi level back less. VASP supplied the edges' small steps from the k-mesh to the true extrema, and the valence edge's rise by spin–orbit coupling.", "check_against_measurements": {"summary": "This method failed its comparison with measurements on such contacts. Against 8 published barriers of cleanly laid or reacted contacts on bare 6H-SiC, it was 0.39 eV off (root mean square), and 0.18 eV too high on average. Seven more, on oxygen-covered 3C-SiC, were 0.71 eV too low. Over all 15, the difference between two contacts was 0.51 eV off, which is worse than the 0.41 eV of predicting none, and had the right sign in only 12 of 23 pairs that differ by 0.2 eV or more. Most compounds, and interface energies, are unchecked. The calculated gaps are 0.11 to 0.14 eV under the measured ones in Hara's thesis (Kyoto University). So these values are this method's, and aren't known to be a real contact's.", "properties": {}}, "no_result": "1 of its 1 cells gave no result, as their electrons didn't reach self-consistency, their distances or energies were impossible, or their runs were lost.", "run_times": ["structure search with the learned potential PET-MAD, 2 runs (196 to 214 atoms): 1,071 to 1,203 s each on 16 vCPUs (AMD EPYC)."]}